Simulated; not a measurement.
{"formula": "Sn4(PO4)3", "space_group": "R3c", "property": "magnetic moments under pressure", "method": {"name": "r²SCAN, from cells of slightly less and more volume with the shape and atoms relaxed, at 0 K", "program": "dft", "known_error": "In our tests of r²SCAN on three strongly magnetic metals, the net moment's fall with pressure was within 12% of the measured one in two of them, but three times too small in YFe₂, and in 29 crystals whose d ln m/d ln V was 1 or more, another meta-GGA found no magnetic order in half, and typically differed by a factor of two in the rest."}, "notes": ["The values leave out spin–orbit coupling.", "The remaining notes are on the crystal's structure and ground state.", "Without a U, r²SCAN can turn an insulating oxide or halide with moments into a metal.", "r²SCAN can give a metal moments that are too large, or that the real one lacks, and can choose the wrong order."], "caution": "Some of these results are doubtful; see the notes after them.", "values": {"log_moment_slope_with_log_volume": 0.05, "hydrostatic_bulk_modulus_GPa": 12.3}, "structure": {"cell": {"a": 9.563, "c": 24.695}, "sites": [["Sn", "6a", 0, 0, 0], ["Sn", "18b", 0.0682, 0.4855, 0.025], ["P", "18b", 0.1324, 0.3419, 0.2321], ["O", "18b", 0.0258, 0.1891, 0.5511], ["O", "18b", 0.0309, 0.4481, 0.3535], ["O", "18b", 0.1229, 0.4092, 0.9041], ["O", "18b", 0.1323, 0.3446, 0.7868]], "relaxed_in": "r²SCAN", "starting_structure": "a calculated one from the Materials Project"}, "ground_state": {"method": "r²SCAN", "program": "dft", "energy_above_hull_meV_per_atom": 109, "magnetic_order": "ferromagnetic", "kind_of_order_is_decided_in_this_method": false}, "notes_on_the_results": {"notes": ["With 2% less and more volume (steps of 0.02 in ln V), and the shape and atoms relaxed, in the same magnetic order, the pressure changes by +0.26 and −0.23 GPa, which is a bulk modulus of 12.3 GPa. Each 1% of volume changes a by 0.35% and c by 0.29%.", "The integral of the spin density's size, which is 0.06 μB per atom, changes by −0.10% when squeezed and by +0.09% when stretched, so d ln m/d ln V is 0.05. The net moment doesn't change.", "Its elastic constants didn't settle whether the structure is mechanically stable, and these results are for it with its symmetry kept.", "The remaining notes are on the crystal's structure and ground state.", "Another structure of this formula, one from the Materials Project in space group P6_3, lies 22 meV per atom below the crystal.", "The magnetic order is undecided, since a rougher run with opposed spins, which are slight within the atomic spheres, ended near or below parallel spins and wasn't followed up.", "The ground state's Fermi level lies about 0.1 eV below a gap of about 4.0 eV, with 2 holes between them for every 38 atoms."]}, "run_times": {"this_property": ["r²SCAN relaxation in a fixed cell, 5 runs (38 atoms, 162 k-points, spin-polarised): from 2.0 min (1 step) to 8.1 min (7 steps) on 16 vCPUs (Intel Xeon), summing to 23 min."]}}